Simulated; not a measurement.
{"subject": "3C-SiC with Tl on 1.56% of the C sites (7.6×10²⁰ cm⁻³)", "series": ["Dopants on 1.56% of the C sites of 3C-SiC (7.6×10²⁰ cm⁻³)", "Tl on C in 3C-SiC"], "host": {"name": "3C-SiC", "space_group": "F-43m", "conventional_vectors_ang": {"a": [4.357, 0.0, 0.0], "b": [0.0, 0.0, 4.357], "c": [0.0, -4.357, 0.0]}, "about": "Its lattice was relaxed beforehand in our DFT code, with r²SCAN.", "conduction_edge_at": "X", "valence_edge_at": "Γ"}, "cell": {"about": "One neutral dopant in a periodic cell with the undoped lattice, so the dopants form an ordered array, all of them substitutional, with no pairs, clusters or compensating defects. It doesn't show whether so much can be dissolved, or how much of it would be active in a real sample. In particular, one neutral dopant can't form a negative DX centre by taking another's electron.", "formula": "Si64C63Tl", "nearest_dopants_apart_ang": 12.3, "vectors_ang": [[0.0, 8.713, 8.713], [8.713, 0.0, 8.713], [8.713, 8.713, 0.0]]}, "structure": {"method": "r²SCAN in VASP 6.6.1 (our patched build), on a k-mesh of 3×3×3, through Γ, with our own optimiser. PBEsol first relaxed 6 starts with no symmetry in a cell of 64 atoms: the dopant on its site, with its neighbours moved out or in, with a bond broken in either of two ways, and shaken. r²SCAN then relaxed the lowest few there, each with the symmetry that it nearly had, and the best once more with no symmetry and a bond stretched. The lowest, and up to three others that might be lower at this concentration, were then relaxed in this cell. A form with less symmetry is taken only if it's lower by about 0.03 eV. In r²SCAN, a dopant whose valence differs from the replaced atom's began with a moment, and unless one is given lost it, or was lower without it. A hybrid's own relaxation, which wasn't run, might trap a carrier that this leaves free.", "site": "C site, beside 4 Si", "point_group": "-43m", "keeps_the_site's_symmetry": true, "dopant's_move_ang": 0.0, "bonds_ang": ["Si 2.297", "Si 2.297", "Si 2.297", "Si 2.297"], "moment_bohr_magnetons": 1.07, "the_replaced_atom's_bonds_ang": ["Si 1.887", "Si 1.887", "Si 1.887", "Si 1.887"], "atoms_near_the_dopant_ang": ["Tl 0.000 0.000 0.000", "Si -1.326 1.326 1.326", "Si -1.326 -1.326 -1.326", "Si 1.326 1.326 -1.326", "Si 1.326 -1.326 1.326", "C 2.248 2.248 0.007", "C -2.248 -2.248 0.007", "C 2.248 0.007 2.248", "C -0.007 -2.248 2.248", "C -2.248 0.007 -2.248", "C -0.007 2.248 -2.248", "C 0.007 2.248 2.248", "C -2.248 -0.007 2.248", "C -2.248 2.248 -0.007", "C 0.007 -2.248 -2.248", "C 2.248 -0.007 -2.248", "C 2.248 -2.248 -0.007", "Si 1.092 3.279 1.092", "Si -3.279 -1.092 1.092", "Si 1.092 1.092 3.279", "Si -1.092 -1.092 3.279", "Si -3.279 1.092 -1.092", "Si -1.092 3.279 -1.092", "Si 1.092 -1.092 -3.279", "Si 1.092 -3.279 -1.092", "Si 3.279 -1.092 -1.092", "Si 3.279 1.092 1.092", "Si -1.092 -3.279 1.092", "Si -1.092 1.092 -3.279"]}, "lattice_strain": {"method": "r²SCAN in VASP 6.6.1 (our patched build): the doped cell's stress, less the undoped cell's and corrected for the plane waves' cutoff and the forces left on its atoms, over the host's stiffness. This is the strain that would free the cell, to first order, averaged over the dopant's orientations. It includes the free carriers' own effect. The bands below are at the undoped lattice, and the gap's further change is the undoped host's under this strain, in r²SCAN.", "known_error": "Against measured lattices, for 17 dopants in Si, Ge, diamond, GaAs, GaSb and two oxides, the median error in the strain over the dopants' density was 0.25 Å³, or 9%, with every sign right, which passed our check. In those oxides, Nb's in SrTiO₃ was 1% too large, and Sn's in In₂O₃ 37% too small. It has no layered host.", "mean_linear_strain_percent": 0.583, "linear_strain_over_the_dopants'_density_ang3": 7.71, "gap's_further_change_eV": 0.011}, "bands": {"method": "Each method is a self-consistent run in VASP 6.6.1 (our patched build) on the structure above, with a Gaussian smearing of 0.08 eV and no spin–orbit coupling. Our own script unfolds its orbitals by projecting them on the host's Bloch states. A doped cell's band edge is where most of the weight of the host's edge state has gone, so the dopant's own states may lie in the gap beyond it. Where the dopant splits degenerate states, an edge or valley is the mean of those that fold onto one k-point of the cell. Changes are from the same cell with no dopant, and an edge's own shift is against the mean potential at the cores of the host's atoms beyond the dopant's neighbours. A share on an atom is that of the weight within all the atoms' spheres. Carriers count as free where over half of their orbital (or 35%, if that gives a whole number of them) lies on the host's few states nearest the edge, or nearly all on its nearest dozen, and the edge itself holds some. Two filled orbitals that share one such state evenly count as one. The plane waves reach 430 eV, with the PAW files C_GW, Si_GW and Tl_d_GW. The array folds host states near the conduction edge onto each other, and the dopant's self-consistent potential mixes them. The scattering potential is the root-mean-square matrix element between those that first become nearly level, about 0.00 eV from the edge and 1.44 Å⁻¹ apart, times the cell's volume. Where a second band is nearly level at the same wavevector, the mean includes the element with it too, which may be zero by symmetry. In the Born approximation the rate of scattering between them goes as its square. It isn't a mobility, and says nothing of scattering between other states. It's left out where the dopant mixes them strongly with further levels. The array folds host states near the valence edge onto each other, and the dopant's self-consistent potential mixes them. The scattering potential is the root-mean-square matrix element between those that first become nearly level, about 0.14 eV from the edge and 0.62 Å⁻¹ apart, times the cell's volume. Where a second band is nearly level at the same wavevector, the mean includes the element with it too, which may be zero by symmetry. In the Born approximation the rate of scattering between them goes as its square. It isn't a mobility, and says nothing of scattering between other states. It's left out where the dopant mixes them strongly with further levels. Levels are from the doped cell's valence edge, and their ranges are over the k-points that were run. The dopant's own are the states with over a quarter of their weight on it, within the energies that were looked at.", "known_error": "Which of a dopant's carriers are bound, and its own levels, weren't checked against measurements, and one dopant in a cell can't be a mixture of charge states. Mo on 6.25% of In₂O₃'s In sites has no free electrons here in HSE06, though measured Mo-doped films have 2 to 5×10²⁰ cm⁻³. In our tests on F in ZnO and Al in Si, a cutoff of 620 eV with finer grids moved the meta-GGAs' change of gap, Fermi level and mass by at most 1%. For Al in 54 atoms of Si, a finer k-mesh moved HSE06's by 3%, 1% and under 1%. The array's shape matters. For 147 dopants in two shapes of cell, scaled to one concentration, r²SCAN's change of gap differed by a median of 0.012 eV (28% of it), and for one in ten by over 0.04 eV, or more than its own size.", "r²SCAN, a meta-GGA": {"k_mesh": "6×6×6, through Γ", "spin": "It was started with a moment, and the array's moments are all parallel. An edge's level is the two spins' mean.", "outcome": "The dopant mixes so strongly with the host's conduction band that its electrons are neither clearly free nor clearly bound, so they are given no number, Fermi level or mass.", "moment_bohr_magnetons": {"cell": 1.06, "in_the_dopant's_sphere": 0.22, "in_its_neighbours'": 0.19}, "undoped_gap_eV": 1.72, "gap_change_eV": 0.11, "conduction_edge": {"shift_eV": -0.002, "weight_kept_percent": 96, "on_the_dopant_percent": 2.1, "split_in_the_majority_spin_between": [{"shift_eV": -0.211, "weight_percent": 31}, {"shift_eV": 0.093, "weight_percent": 65}], "minority_spin_over_majority_eV": 0.008}, "valence_edge": {"shift_eV": -0.112, "weight_kept_percent": 88, "on_the_dopant_percent": 0.6, "split_in_the_majority_spin_between": [{"shift_eV": -0.116, "weight_percent": 88}, {"shift_eV": 1.597, "weight_percent": 8}], "minority_spin_over_majority_eV": 0.008}, "scattering_potential_for_electrons_eV_ang3": 130.0, "impurity_bands_in_the_gap": [{"spin": "majority", "mean_eV": 1.19, "range_eV": [1.04, 1.62], "filled_percent": 100, "on_the_dopant_percent": 30, "on_its_neighbours_percent": 25, "can_hold_electrons": 1}, {"spin": "minority", "mean_eV": 1.47, "range_eV": [1.33, 1.71], "filled_percent": 100, "on_the_dopant_percent": 29, "on_its_neighbours_percent": 25, "can_hold_electrons": 1}, {"spin": "majority", "mean_eV": 1.52, "range_eV": [1.34, 1.71], "filled_percent": 100, "on_the_dopant_percent": 30, "on_its_neighbours_percent": 24, "can_hold_electrons": 2}, {"spin": "minority", "mean_eV": 1.78, "range_eV": [1.64, 1.95], "filled_percent": 63, "on_the_dopant_percent": 30, "on_its_neighbours_percent": 24, "can_hold_electrons": 1}], "dopant's_own_levels": [{"shell": "p", "lies": "in the gap", "spin": "majority", "mean_eV": 1.41, "range_eV": [1.04, 1.71], "filled_percent": 100, "on_the_dopant_percent": 30}, {"shell": "p", "lies": "in the gap", "spin": "minority", "mean_eV": 1.69, "range_eV": [1.33, 1.96], "filled_percent": 66, "on_the_dopant_percent": 30}], "energies_looked_at_eV": [-1.2, 5.3]}, "TASK, a meta-GGA made for band gaps": {"k_mesh": "6×6×6, through Γ", "spin": "It was started with a moment, and the array's moments are all parallel. An edge's level is the two spins' mean.", "outcome": "It gives no free carriers to the host's bands. The Fermi level lies in a partly filled band of the dopant's own making.", "moment_bohr_magnetons": {"cell": 1.02, "in_the_dopant's_sphere": 0.23, "in_its_neighbours'": 0.19}, "undoped_gap_eV": 1.99, "gap_change_eV": 0.102, "conduction_edge": {"shift_eV": -0.014, "weight_kept_percent": 96, "on_the_dopant_percent": 2.2, "split_in_the_majority_spin_between": [{"shift_eV": -0.267, "weight_percent": 31}, {"shift_eV": 0.102, "weight_percent": 65}], "minority_spin_over_majority_eV": 0.008}, "valence_edge": {"shift_eV": -0.116, "weight_kept_percent": 88, "on_the_dopant_percent": 0.6, "split_in_the_majority_spin_between": [{"shift_eV": -0.121, "weight_percent": 88}, {"shift_eV": 1.747, "weight_percent": 8}], "minority_spin_over_majority_eV": 0.01}, "valence_band_at_the_level_that_one_hole_for_each_dopant_would_reach": {"slope_over_the_undoped_band's": 0.88, "at_each_pair_of_k_points": [0.88, 0.88, 0.89, 0.88], "with_only_the_seven_nearest_put_down_to_the_array": 0.89, "with_the_array's_own_slowing": 0.78, "weight_kept_percent": 82, "on_the_dopant_percent": 0.5, "mostly_in_its_shell": "p", "on_the_replaced_atom_when_undoped_percent": 1.1}, "scattering_potential_for_holes_eV_ang3": 25.0, "impurity_bands_in_the_gap": [{"spin": "majority", "mean_eV": 1.33, "range_eV": [1.18, 1.84], "filled_percent": 100, "on_the_dopant_percent": 32, "on_its_neighbours_percent": 25, "can_hold_electrons": 1}, {"spin": "minority", "mean_eV": 1.62, "range_eV": [1.48, 1.89], "filled_percent": 100, "on_the_dopant_percent": 31, "on_its_neighbours_percent": 25, "can_hold_electrons": 1}, {"spin": "majority", "mean_eV": 1.67, "range_eV": [1.48, 1.86], "filled_percent": 100, "on_the_dopant_percent": 31, "on_its_neighbours_percent": 23, "can_hold_electrons": 2}, {"spin": "minority", "mean_eV": 1.97, "range_eV": [1.79, 2.18], "filled_percent": 50, "on_the_dopant_percent": 32, "on_its_neighbours_percent": 24, "can_hold_electrons": 2}], "dopant's_own_levels": [{"shell": "p", "lies": "in the gap", "spin": "majority", "mean_eV": 1.55, "range_eV": [1.18, 1.86], "filled_percent": 100, "on_the_dopant_percent": 31}, {"shell": "p", "lies": "in the gap", "spin": "minority", "mean_eV": 1.85, "range_eV": [1.48, 2.18], "filled_percent": 66, "on_the_dopant_percent": 32}], "energies_looked_at_eV": [-1.2, 5.6]}, "LAK, a meta-GGA made for gaps and bonding": {"k_mesh": "6×6×6, through Γ", "spin": "It was started with a moment, and the array's moments are all parallel. An edge's level is the two spins' mean.", "outcome": "It gives no free carriers to the host's bands. The Fermi level lies in a partly filled band of the dopant's own making.", "moment_bohr_magnetons": {"cell": 1.01, "in_the_dopant's_sphere": 0.24, "in_its_neighbours'": 0.18}, "undoped_gap_eV": 2.134, "gap_change_eV": 0.082, "conduction_edge": {"shift_eV": -0.03, "weight_kept_percent": 95, "on_the_dopant_percent": 2.2, "split_in_the_majority_spin_between": [{"shift_eV": -0.29, "weight_percent": 31}, {"shift_eV": 0.092, "weight_percent": 65}], "minority_spin_over_majority_eV": 0.004}, "valence_edge": {"shift_eV": -0.111, "weight_kept_percent": 88, "on_the_dopant_percent": 0.5, "split_in_the_majority_spin_between": [{"shift_eV": -0.116, "weight_percent": 88}, {"shift_eV": 1.707, "weight_percent": 8}], "minority_spin_over_majority_eV": 0.01}, "valence_band_at_the_level_that_one_hole_for_each_dopant_would_reach": {"slope_over_the_undoped_band's": 0.88, "at_each_pair_of_k_points": [0.88, 0.88, 0.88, 0.88], "with_only_the_seven_nearest_put_down_to_the_array": 0.89, "with_the_array's_own_slowing": 0.78, "weight_kept_percent": 82, "on_the_dopant_percent": 0.5, "mostly_in_its_shell": "p", "on_the_replaced_atom_when_undoped_percent": 1.1}, "scattering_potential_for_holes_eV_ang3": 24.0, "impurity_bands_in_the_gap": [{"spin": "majority", "mean_eV": 1.33, "range_eV": [1.18, 1.82], "filled_percent": 100, "on_the_dopant_percent": 32, "on_its_neighbours_percent": 26, "can_hold_electrons": 1}, {"spin": "majority", "mean_eV": 1.64, "range_eV": [1.47, 1.82], "filled_percent": 100, "on_the_dopant_percent": 31, "on_its_neighbours_percent": 25, "can_hold_electrons": 2}, {"spin": "minority", "mean_eV": 1.68, "range_eV": [1.54, 1.97], "filled_percent": 99, "on_the_dopant_percent": 30, "on_its_neighbours_percent": 27, "can_hold_electrons": 1}, {"spin": "minority", "mean_eV": 2.0, "range_eV": [1.84, 2.19], "filled_percent": 50, "on_the_dopant_percent": 31, "on_its_neighbours_percent": 26, "can_hold_electrons": 2}], "dopant's_own_levels": [{"shell": "p", "lies": "in the gap", "spin": "majority", "mean_eV": 1.53, "range_eV": [1.18, 1.82], "filled_percent": 100, "on_the_dopant_percent": 31}, {"shell": "p", "lies": "in the gap", "spin": "minority", "mean_eV": 1.89, "range_eV": [1.54, 2.19], "filled_percent": 66, "on_the_dopant_percent": 31}], "energies_looked_at_eV": [-1.2, 5.7]}, "no_result": {"HSE06": "It wasn't run in this cell."}, "agreement": "The methods that give one agree on the number of free carriers. At the undoped lattice the gap widens in r²SCAN, TASK and LAK."}, "run_times": ["PBEsol relaxation of a doped cell in VASP, 6 runs (64 atoms): 182 to 430 s each on 8 vCPUs (AMD EPYC, Intel Xeon).", "r²SCAN relaxation of a doped cell in VASP (64 atoms): 448 s on 16 vCPUs (Intel Xeon).", "r²SCAN relaxation of a doped cell in VASP, 2 runs (64 to 128 atoms): 1,383 to 1,602 s each on 32 vCPUs (AMD EPYC, Intel Xeon).", "r²SCAN stress of the doped cell in VASP (128 atoms): 3,137 s on 32 vCPUs (Intel Xeon).", "r²SCAN stress of the undoped cell in VASP (128 atoms): 2,043 s on 32 vCPUs (AMD EPYC).", "r²SCAN bands of the doped cell in VASP (128 atoms): 2,946 s on 32 vCPUs (Intel Xeon).", "r²SCAN bands of the undoped cell in VASP (128 atoms): 1,380 s on 32 vCPUs (Intel Xeon).", "TASK bands of the doped cell in VASP (128 atoms): 3,160 s on 32 vCPUs (Intel Xeon).", "TASK bands of the undoped cell in VASP (128 atoms): 1,496 s on 32 vCPUs (Intel Xeon).", "LAK bands of the doped cell in VASP (128 atoms): 2,850 s on 32 vCPUs (AMD EPYC).", "LAK bands of the undoped cell in VASP (128 atoms): 1,936 s on 32 vCPUs (AMD EPYC)."]}